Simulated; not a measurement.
{"formula": "LiCu3TiSe4", "space_group": "P-43m", "property": "elastic stiffness", "method": {"name": "r²SCAN, from the stresses under strains of about 1% with the atoms relaxed, at 0 K", "program": "dft", "known_error": "In our tests of r²SCAN on semiconductors and insulators without moments, the bulk modulus was typically 6% from the measured one (167 crystals), and the shear modulus 4%, mostly too high (57)."}, "notes": ["The constants are the independent ones, in Voigt's notation.", "The first three moduli are a polycrystal's, as Hill's means of Reuss's and Voigt's bounds, and they give the sound speeds and the Debye temperature. The hydrostatic bulk modulus is a single crystal's, in the limit of zero pressure. The minimum conductivity is Cahill's estimate of what vibrations alone would carry in the same solid fully disordered, at high temperature, and isn't the crystal's.", "An elastically stable crystal can still have unstable vibrations.", "The remaining notes are on the crystal's structure and ground state.", "r²SCAN puts Cu's and Ag's filled d levels too high, so such a compound's gap is typically 0.6 to 1.1 eV too narrow, and can close."], "values": {"bulk_modulus_GPa": 49.0, "shear_modulus_GPa": 22.2, "young_modulus_GPa": 57.9, "poisson_ratio": 0.3, "elastically_stable": true, "elastic_constants_GPa": {"C11": 83.1, "C12": 32.0, "C44": 20.2}, "density_g_per_cm3": 5.01, "hydrostatic_bulk_modulus_GPa": 49.0, "bulk_modulus_bounds_GPa": [49.0, 49.0], "shear_modulus_bounds_GPa": [22.0, 22.3], "universal_anisotropy_index": 0.07, "bulk_over_shear_modulus": 2.21, "young_moduli_along_x_y_z_GPa": [65.3, 65.3, 65.3], "linear_compressibilities_along_x_y_z_per_TPa": [6.8, 6.8, 6.8], "longitudinal_sound_speed_km_per_s": 3.96, "transverse_sound_speed_km_per_s": 2.1, "mean_sound_speed_km_per_s": 2.35, "debye_temperature_K": 255, "minimum_lattice_thermal_conductivity_W_per_m_K": 0.6}, "structure": {"cell": {"a": 5.707}, "sites": [["Li", "1a", 0, 0, 0], ["Cu", "3c", 0, 0.5, 0.5], ["Ti", "1b", 0.5, 0.5, 0.5], ["Se", "4e", 0.2572, 0.2572, 0.2572]], "relaxed_in": "r²SCAN", "starting_structure": "a calculated one, made by putting other elements into a structure from the Materials Project or the Crystallography Open Database and relaxing it with the learned potential PET-OMat"}, "ground_state": {"method": "r²SCAN", "program": "dft", "energy_above_hull_meV_per_atom": 0, "magnetic_order": "none"}, "run_times": {"this_property": ["r²SCAN relaxation in a fixed cell for the elastic constants, 3 runs (9 atoms, 5×5×5 k-mesh): from 20 s (1 step) to 86 s (4 steps) on 4 vCPUs (Intel Xeon), summing to 2.8 min."]}}